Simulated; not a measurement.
{"formula": "CrON", "space_group": "C2/m", "property": "Bader charges", "method": {"name": "r²SCAN, with Bader's analysis of the density", "program": "our DFT code", "known_error": "In our tests on over 100 crystals, our DFT code's and VASP's mean charges of an element differed by 0.01 e in the median, and by about 0.3 e at most, in perchlorates, where our DFT code's match a calculation with all the electrons."}, "notes": ["A Bader charge is not an oxidation state: in a salt it's usually smaller, and in an alloy it also counts how the atoms share the space.", "Our own script averages the atoms' charges, and gives any maximum of the density on a bond between two like atoms of a non-metal or metalloid to those atoms.", "The remaining notes are on the crystal's structure and ground state.", "r²SCAN can choose the wrong magnetic order, or give one to a crystal that really has none."], "caution": "The crystal's structure or ground state is in some doubt; see the notes after the results.", "structure": {"cell": {"a": 6.5, "b": 2.97, "c": 5.249, "beta": 83.42}, "sites": [["Cr", "4i", 0.1792, 0, 0.2602], ["O", "4i", 0.1339, 0, 0.6339], ["N", "4i", -0.0942, 0.5, -0.0389]], "relaxed_in": "r²SCAN", "starting_structure": "a calculated one from the Alexandria database"}, "values": {"mean_charges_e": {"Cr": 1.87, "O": -1.11, "N": -0.76}, "mean_basin_volumes_Å3": {"Cr": 7.2, "O": 9.7, "N": 8.3}}, "ground_state": {"method": "r²SCAN", "program": "our DFT code", "energy_above_hull_meV_per_atom": 411, "magnetic_order": "antiferromagnetic"}, "notes_on_the_results": {"notes": ["The remaining notes are on the crystal's structure and ground state.", "Another structure of this formula, one from Alexandria in space group I4/mmm, lies 108 meV per atom below the crystal.", "Without a U, the gap in r²SCAN of a compound with moments on an open d shell can be several times too narrow."]}, "run_times": {"this_property": ["Our DFT code, r²SCAN single point with Bader charges (12 atoms, 396 k-points, spin-polarised): 35 s on 16 vCPUs (AMD EPYC)."]}}